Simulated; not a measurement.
{"formula": "AgTaO3", "space_group": "R-3c", "property": "spin–orbit splittings at the band edges", "method": {"name": "r²SCAN with spin–orbit coupling", "program": "dft", "known_error": "In our tests on 11 semiconductors with no atom heavier than tellurium, r²SCAN's split-off energies were typically 5% under the measured ones (in Carrier and Wei, arXiv:cond-mat/0403409), while its gaps are usually too narrow, and its spin splittings have had only one test against measurement (Sakano et al., arXiv:1205.3005)."}, "notes": ["The bands, and so the gap, were made self-consistent with spin–orbit coupling, with no atom moved.", "The crystal has an inversion, which with time reversal keeps every level twofold, so no band's spins are split.", "Coordinates of k are in the reciprocal axes of the conventional cell.", "The remaining notes are on the crystal's structure and ground state.", "r²SCAN puts Cu's and Ag's filled d levels too high, so such a compound's gap is typically 0.8 to 1.5 eV too narrow, and can close."], "values": {"r²SCAN_gap_without_the_coupling_eV": 2.31, "r²SCAN_gap_with_the_coupling_eV": 2.25, "valence_top_at": "near k = (0.52, 0, 0.02)", "conduction_bottom_at": "zone-boundary point k = (0, 0.5, 1)", "valence_spin_splitting_meV": 0, "valence_spin_splitting_coefficient_α_eV_Å": 0, "conduction_spin_splitting_meV": 0, "conduction_spin_splitting_coefficient_α_eV_Å": 0}, "structure": {"cell": {"a": 5.522, "c": 13.763}, "sites": [["Ag", "6a", 0, 0, 0.25], ["Ta", "6b", 0, 0, 0], ["O", "18e", 0.442, 0, 0.25]], "relaxed_in": "r²SCAN", "starting_structure": "a calculated one from the Materials Project"}, "ground_state": {"method": "r²SCAN", "program": "dft", "energy_above_hull_meV_per_atom": 0, "magnetic_order": "none"}, "notes_on_the_results": {"notes": ["Without the coupling, neither edge is a threefold level that lies clear of the other bands, so no split-off energy is given."]}, "run_times": {"this_property": ["r²SCAN+SOC single point with band energies (10 atoms, 4×4×4 k-mesh, with a search for the band edges over many further k-points): 6 s on 16 vCPUs (AMD EPYC)."]}}